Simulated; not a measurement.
{"formula": "Na3LaNp2Te6", "space_group": "C2/m", "property": "electric field gradients and quadrupole couplings", "method": {"name": "r²SCAN+rVV10", "program": "dft", "known_error": "In our tests on 74 crystals, none a known magnet or with a U, 83 quadrupole couplings lay typically 10% from the measured ones, but small ones can be far off, and in four salts with nearly degenerate d orbitals Fe's Mössbauer splittings were mostly 1.6 to 3 times too large."}, "notes": ["The gradients are for atoms at rest. Vzz is the tensor's principal value of largest size. A coupling is the size of eQVzz/h, for the isotope's tabulated quadrupole moment Q (Stone, IAEA, INDC(NDS)-0833, 2021). A site's number counts its element's sites in the structure's order.", "Spin–orbit coupling is left out, which can move the gradients at and beside Np and Te. In our tests it moved some heavy elements' by next to nothing, and Bi's in Bi₂Se₃ by over half.", "The gradients are those of the magnetic state, whose order, uneven filling of the orbitals or slight distortion can give a site a gradient or an asymmetry that the structure's symmetry forbids. Where it makes a site's atoms differ, the largest is given. An NQR line leaves out the hyperfine field of that order, which would split it.", "The remaining notes are on the crystal's structure and ground state.", "A partly filled 5f shell has several states in r²SCAN, and a calculation can end in one that is up to 0.1 eV per atom above the lowest, with another gap and another ranking of the magnetic orders.", "The ground state's moments on neptunium are the spins alone, without the orbital moments that spin–orbit coupling brings. The real moments on neptunium, and their order, may be quite different, or they may vanish.", "Spin–orbit coupling, which is left out, splits the 5f bands of neptunium, and may change the band gap markedly.", "With moments on an open 5f shell, the gap in r²SCAN+rVV10 was typically one to two thirds of HSE06's in our tests, both without spin–orbit coupling, which may narrow them.", "r²SCAN+rVV10 can choose the wrong magnetic order, or give one to a crystal that really has none."], "caution": "The crystal's structure or ground state is in some doubt; see the notes after the results.", "values": {"sites": {"Na1": {"Vzz_1e21_V_per_m2": -0.14, "asymmetry": 0.03, "Vzz_axis": "towards a neighbouring Te", "isotope": "23Na", "quadrupole_coupling_size_MHz": 0.352, "highest_NQR_line_MHz": 0.176}, "Na2": {"Vzz_1e21_V_per_m2": 0.049, "asymmetry": 0.34, "Vzz_axis": "towards a neighbouring Te", "isotope": "23Na", "quadrupole_coupling_size_MHz": 0.123, "highest_NQR_line_MHz": 0.062}, "La": {"Vzz_1e21_V_per_m2": 1.59, "asymmetry": 0.16, "isotope": "139La", "quadrupole_coupling_size_MHz": 7.94, "highest_NQR_line_MHz": 1.7}, "Np": {"Vzz_1e21_V_per_m2": null}, "Te1": {"Vzz_1e21_V_per_m2": -1.52, "asymmetry": 0.47}, "Te2": {"Vzz_1e21_V_per_m2": 1.02, "asymmetry": 0.67}}}, "structure": {"cell": {"a": 7.873, "b": 13.666, "c": 7.857, "beta": 109.6}, "sites": [["Na", "2a", 0, 0, 0], ["Na", "4g", 0, 0.3347, 0], ["La", "2d", 0, 0.5, 0.5], ["Np", "4h", 0, 0.1668, 0.5], ["Te", "4i", 0.2421, 0, 0.7431], ["Te", "8j", 0.2498, 0.169, 0.257]], "relaxed_in": "r²SCAN+rVV10", "starting_structure": "a calculated one from the Alexandria database"}, "ground_state": {"method": "r²SCAN+rVV10", "program": "dft", "energy_above_hull_meV_per_atom": 0, "magnetic_order": "ferromagnetic", "kind_of_order_is_decided_in_this_method": false}, "notes_on_the_results": {"notes": ["In 10²¹ V/m², Vzz comes out as +3.0 (asymmetry 0.63) at Np. That isn't given as a value, since the f shell may be partly filled, and this calculation can't be relied on for which of its orbitals are filled.", "The remaining notes are on the crystal's structure and ground state.", "The magnetic order is undecided, since the lowest states are too close to rank with confidence.", "The gap depends on the order: in r²SCAN+rVV10 and on the same k-points, another state, with opposed spins and no net moment, has a gap that is 0.25 eV wider.", "The magnetic order is in doubt, since the runs that ranked the orders may have filled the orbitals differently."]}, "run_times": {"this_property": ["r²SCAN+rVV10 single point with electric field gradients, 3 runs (12 atoms, 144 k-points, spin-polarised): 29 s to 15 min each on 16 vCPUs, summing to 17 min."]}}